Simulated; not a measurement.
{"formula": "Fe3Cm(BO3)4", "space_group": "R32", "property": "refractive index and optical absorption", "method": {"name": "r²SCAN+U by independent particles, moved to HSE06's gap, without excitons, local fields, phonons or spin–orbit coupling", "program": "dft", "known_error": "We have no test on magnets, and in our tests on 54 other crystals with direct gaps over 1.2 eV, it missed the refractive index measured below the gap by 3% on average."}, "notes": ["In a magnet one shift for all transitions is crude, and those within an ion's own shell, which colour many such crystals, are missing. If p, d or f levels of Cm form a band edge, spin–orbit coupling mixes them, which can brighten a weak or forbidden transition, though not one that parity forbids. r²SCAN+U misplaces the f levels of Cm, so the transitions from or to them are unreliable.", "Spin–orbit coupling, which is left out, narrows the band gap by an estimated 0.19 eV, and may move the onsets by as much.", "The onsets share the error of HSE06's gap. We have no test on such magnets, and in our tests on four magnetic dioxides of actinides HSE06 missed the measured gap by 0.3 eV on average.", "The remaining notes are on the crystal's structure and ground state.", "Nearly all the compounds of Cm from which the hull is built are copies of like elements' compounds, so a missing competing phase is likelier than usual.", "In our tests on oxides, the gap in r²SCAN with a U missed measured ones by 0.5 eV on average, and was about as often too wide as too narrow.", "With spin–orbit coupling a gap in r²SCAN+U is usually too narrow, so it needn't be nearer the real one than the gap without.", "r²SCAN+U can choose the wrong magnetic order, or give one to a crystal that really has none."], "caution": "The crystal's structure or ground state is in some doubt; see the notes after the results.", "values": {"refractive_index_at_long_wavelengths": 1.96, "electronic_permittivity": 3.82, "refractive_index_at_589_nm": 2.01, "refractive_index_at_589_nm_by_polarisation": {"across c": 2.04, "along c": 1.96}, "birefringence_at_long_wavelengths": 0.076, "birefringence_at_589_nm": 0.083, "abbe_number": 22, "onset_of_direct_absorption_at_1_per_μm_eV": 3.83, "onset_above_band_gap_eV": 0.09, "onset_of_direct_absorption_at_10_per_μm_eV": 4.14, "direct_absorption_at_589_nm_per_μm": 0, "efficiency_of_an_ideal_solar_cell_0.5_μm_thick_by_direct_absorption_percent": 0.2}, "structure": {"cell": {"a": 9.607, "c": 7.625}, "sites": [["Fe", "9d", 0.5493, 0, 0], ["Cm", "3a", 0, 0, 0], ["B", "3b", 0, 0, 0.5], ["B", "9e", 0.448, 0, 0.5], ["O", "9e", 0.5913, 0, 0.5], ["O", "9e", 0.8564, 0, 0.5], ["O", "18f", 0.0244, 0.2131, 0.1844]], "relaxed_in": "r²SCAN+U (U = 2.5 eV on Fe)", "starting_structure": "a guess, made by putting other elements into another crystal's structure, with its cell estimated from like compounds, by learned potentials and a fit to DFT's volumes"}, "ground_state": {"method": "r²SCAN+U", "program": "dft", "energy_above_hull_meV_per_atom": 12, "magnetic_order": "antiferromagnetic"}, "notes_on_the_results": {"notes": ["Every transition is moved up by 1.09 eV, which makes the least direct gap 3.75 eV, as in HSE06. That is also its band gap, to within 0.02 eV.", "The transition across r²SCAN+U's least direct gap is forbidden or nearly so: its Kane energy 2|p|²/m is under 0.01 eV. No transition at that point up to 3.0 eV higher has a mean Kane energy of 1 eV.", "The polarisations' onsets lie close together: their spread, from where one reaches 1 per μm to where all do, is 0.07 eV.", "Up to 11 eV, the mean ε₂, smoothed by 0.1 eV, has peaks of 2.5 at 4.3 eV, 3.6 at 5.2 eV, 3.2 at 6.1 eV and 1.9 at 7.7 eV.", "The remaining notes are on the crystal's structure and ground state.", "The ground state's band edges weren't searched for again with spin–orbit coupling, so its gap with that may be too wide."]}, "run_times": {"this_property": ["HSE06 single point with band energies (40 atoms, 3×3×3 k-mesh, bands at 3 k-points, spin-polarised): 9.1 min on 16 vCPUs (Intel Xeon).", "r²SCAN+U single point with independent-particle optics, 2 runs (40 atoms, 108 k-points, spin-polarised): 65 s (1 k-point for the optics, 111 empty bands) and 58 min (152 empty bands, k·p interpolation between the k-points) on 16 vCPUs (Intel Xeon).", "Together these used 18 vCPU-hours."]}}